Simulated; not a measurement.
{"formula": "V3Al2C", "space_group": "P4_132", "property": "relaxed structure and formation energy", "method": {"name": "r²SCAN", "program": "dft", "known_error": "On alloys and other crystals with few anions or none in our tests, it missed measured formation enthalpies by 0.05 eV per atom and volumes by 1.5% on average. Its competing phases and elements may have used any of our builds. Put on one zero, their energies agreed within 0.13 meV per atom in nine of ten, but about one magnetic run in fifty ended in another state."}, "notes": ["A learned potential took the relaxation's first steps, and DFT finished it. No distortion of lower symmetry was looked for, except any that an order of spins or orbitals brings, so the crystal may be unstable against one.", "In our tests the cohesive energies of 22 transition metals missed by 0.4 eV per atom on average, and a compound carries its elements' errors in proportion.", "The states at the Fermi level are averaged over about 0.1 eV.", "The formation energy is relative to bcc V, fcc Al and graphite.", "Our list of phases has no other structure of this formula, so none was compared."], "values": {"formation_energy_eV_per_atom": -0.471, "energy_above_hull_meV_per_atom": 39, "cohesive_energy_eV_per_atom": 5.27, "band_gap_eV": 0.0, "states_at_fermi_level_per_eV_per_atom": 0.52, "unenhanced_sommerfeld_coefficient_mJ_per_K2_per_mol_of_atoms": 1.22, "density_g_per_cm3": 4.97, "volume_Å3_per_atom": 12.19, "magnetic_order": "none", "dimensions_of_bonding": 3, "is_polar": false, "nearest_neighbours_Å": {"V–C": 2.07, "Al–Al": 2.47}, "neighbours": {"V": "2 C at 2.07 Å (158° apart), 6 Al (2 at 2.73, 2 at 2.77 and 2 at 2.83 Å) and 6 V (2 at 2.73 and 4 at 2.81 Å)", "Al": "3 Al at 2.47 Å and 9 V (3 at 2.73, 3 at 2.77 and 3 at 2.83 Å)", "C": "6 V at 2.07 Å"}, "lowest_mixture_of_other_formulas": [{"formula": "V2AlC", "space_group": "P6_3/mmc", "share_of_atoms": 0.667, "formation_energy_eV_per_atom": -0.59, "structure_is_from": "the Materials Project"}, {"formula": "VAl", "space_group": "P2_1/m", "share_of_atoms": 0.333, "formation_energy_eV_per_atom": -0.351, "structure_is_from": "OQMD"}], "energy_above_that_mixture_meV_per_atom": 39}, "structure": {"cell": {"a": 6.639}, "sites": [["V", "12d", 0.125, 0.207, 0.457], ["Al", "8c", 0.0683, 0.0683, 0.0683], ["C", "4a", 0.375, 0.375, 0.375]], "relaxed_in": "r²SCAN", "before_relaxation": {"source": "a guess, made by putting other elements into another crystal's structure, and relaxing or resizing it with learned potentials", "space_group": "P4_132", "cell": {"a": 6.64}, "sites": [["V", "12d", 0.125, 0.2073, 0.4573], ["Al", "8c", 0.0686, 0.0686, 0.0686], ["C", "4a", 0.375, 0.375, 0.375]]}}, "notes_on_the_results": {"notes": ["The hull is built from a list of measured and predicted phases of these elements, in the same method. Most of those were relaxed by a learned potential and then loosely by DFT, which in a few left the potential's cell as it was. Where a further search of such a phase's structure and magnetic order ended lower and lowers the hull, that result counts.", "The relaxed crystal is itself among the listed phases, one built by analogy with a form of Ta₃Al₂C.", "No lower state came from starting with parallel or opposed spins."]}, "run_times": {"relaxation_and_ground_state": ["The learned potential PET-OMat, first guess at the structure, which DFT may not use (24 atoms): 10 s on 4 vCPUs (AMD EPYC).", "r²SCAN single point, 5 runs (24 atoms): from 13 s (108 k-points, light settings) to 29 s (108 k-points, spin-polarised, light settings) on 4 vCPUs (AMD EPYC), summing to 1.8 min.", "r²SCAN single point, 7 runs: from 13 s to 45 s (both of those: 24 atoms, 108 k-points, spin-polarised, light settings) on 16 vCPUs (AMD EPYC), summing to 3.5 min.", "r²SCAN relaxation (24 atoms, 128 k-points, 4 steps): 13 s on 16 vCPUs (AMD EPYC).", "r²SCAN single point with band energies (24 atoms, 256 k-points, bands at 48 k-points): 17 s on 16 vCPUs (AMD EPYC).", "Together these used 72 vCPU-minutes."]}}